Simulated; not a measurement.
{"formula": "YScP2", "space_group": "R-3m", "property": "orbital make-up of the electronic states", "method": {"name": "r²SCAN, with Löwdin's projections of the states", "program": "our DFT code", "known_error": "In our tests on 61 crystals, our DFT code and VASP agreed within 0.05 eV on a centre and 1 point on a share nine times in ten, but another choice of orbitals often changes a share by 10 to 60% of itself, and typically moves a centre by 0.1 eV, or by 0.3 for an early metal's d and 0.7 for a metal's p."}, "notes": ["Our DFT code projects the states on free atoms' orbitals, made orthogonal by Löwdin's method, and our own script averages over energy, so counts and shares are approximate.", "A shell's centre is the mean energy of the middle 80% of its filled states, over all its element's atoms, and its marks are the means around their 10% and 90% points. Its count includes its share of the bonds, so a formally empty shell has one too.", "Energies are from the Fermi level, and states are counted down to −17 eV. A shell may have gaps between its marks, so its centre is a mean and needn't be a level. Weight in a distant band can pull a mark far out, and the centre too.", "Densities of states are of both spins, and are converged to about 5%, except beside narrow peaks and in dips. Those at the Fermi level are averaged over about 0.1 eV, so beside a steep edge they take in its tail.", "The rest of the states lies in shells that aren't named, such as most elements' outer s, or in no orbital, as between the atoms. Most metals' empty p shells aren't projected on, so their neighbours' counts and shares take in part of that weight.", "The d shells of Y and Sc are wide enough to take in part of the neighbours' states, so their weight in the filled states and at the Fermi level can be too high."], "structure": {"cell": {"a": 3.895, "c": 19.03}, "sites": [["Y", "3a", 0, 0, 0], ["Sc", "3b", 0, 0, 0.5], ["P", "6c", 0, 0, 0.2449]], "relaxed_in": "r²SCAN", "starting_structure": "a calculated one from the Alexandria database"}, "values": {"filled_shells": {"Y 4d": {"electrons_per_atom": 2.0, "centre_eV": null, "lower_mark_eV": null, "upper_mark_eV": -1.3}, "Sc 3d": {"electrons_per_atom": 1.7, "centre_eV": null, "lower_mark_eV": null, "upper_mark_eV": -1.2}, "P 3p": {"electrons_per_atom": 4.0, "centre_eV": -2.37, "lower_mark_eV": -3.8, "upper_mark_eV": -1.2}}, "states_at_the_fermi_level_per_eV_per_atom": 0.092, "mean_states_per_eV_per_atom_in_ranges_from_the_fermi_level": {"−1.5 to 0 eV": 0.35, "−0.3 to 0 eV": 0.088, "0 to 0.3 eV": 0.093, "0 to 1.5 eV": 0.2}, "shares_at_the_fermi_level_percent": {"P 3p": 44, "Y 4d": 27, "Sc 3d": 26, "the rest": 4}, "states_at_the_fermi_level_per_eV_per_atom_of_its_element": {"Y 4d": 0.098, "Sc 3d": 0.094, "P 3p": 0.081}}, "ground_state": {"method": "r²SCAN", "program": "our DFT code", "energy_above_hull_meV_per_atom": 20, "magnetic_order": "none"}, "notes_on_the_results": {"notes": ["Part of Y 4d lies far down, among the s bands, which pull its lower mark down to −9.4 eV, and can pull its centre too, which comes out at −3.08 eV, so neither is given as a value.", "Part of Sc 3d lies far down, among the s bands, which pull its lower mark down to −7.2 eV, and can pull its centre too, which comes out at −2.39 eV, so neither is given as a value.", "Within 1.5 eV of the Fermi level the density of states, per eV and atom and averaged over about 0.1 eV, is highest (0.90) at the lower end of that range. Within 1.5 eV of the Fermi level it is lowest (0.087) at −0.15 eV."]}, "run_times": {"this_property": ["Our DFT code, r²SCAN single point with density of states (4 atoms, 11×11×11 k-mesh, 20×20×20 k-mesh for the density of states): 10 s on 16 vCPUs (AMD EPYC)."]}}